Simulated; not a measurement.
{"formula": "Na", "space_group": "Im-3m", "property": "the elastic constants, and the bulk, shear and Young's moduli", "method": {"name": "small strains, starting from the crystal as relaxed in PBEsol", "program": "our DFT code", "run_in": "PBEsol", "as_run": ["Our DFT code strained the relaxed crystal, in PBEsol."], "in_general": "The cell is strained slightly along each independent direction, its atoms are relaxed, and the elastic constants are read from the stresses, in the ground state's own method and magnetic order. The moduli are Hill's means for a dense polycrystal at 0 K. They say how a perfect crystal gives at first, and nothing of when it yields or breaks. Our DFT code, VASP or ABINIT gives the forces and stresses, and our own scripts fit the constants to them. Outside our DFT code they also relax the atoms, and they correct VASP's stress for its cutoff."}, "notes": ["Our DFT code strained the relaxed crystal, in PBEsol."], "caution": "Some of these results are doubtful; see the notes after them.", "structure": {"cell": {"a": 4.171}, "sites": [["Na", "2a", 0, 0, 0]], "relaxed_in": "PBEsol", "starting_structure": "a measured one from the Crystallography Open Database"}, "values": {"bulk_modulus_in_GPa": 8, "shear_modulus_in_GPa": 3, "Young's_modulus_in_GPa": 8}, "notes_on_the_results": {"notes": ["Elastic constants in GPa (atoms relaxed under strains of about 2%): C₁₁ = 9.0, C₁₂ = 7.4, C₄₄ = 6.4.", "A polycrystal, by Hill's mean: bulk modulus 8.0 GPa, shear modulus 2.9 GPa, Young's modulus 7.7 GPa, Poisson's ratio 0.34. The crystal is so anisotropic that the mean is only a rough guide, since Reuss's and Voigt's bounds put the shear modulus between 1.6 and 4.2 GPa."]}, "run_times": {"this_calculation": ["Our DFT code, PBEsol relaxation in a fixed cell for the elastic constants, 2 runs (1 atom, 23×23×23 k-mesh, 1 step): 5 s each on 4 vCPUs (AMD EPYC)."]}}